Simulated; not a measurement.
{"formula": "V2CrGa2", "space_group": "C2/m", "property": "orbital make-up of the electronic states", "method": {"name": "r²SCAN, with Löwdin's projections of the states", "program": "our DFT code", "known_error": "In our tests on 61 crystals, our DFT code and VASP agreed within 0.05 eV on a centre and 1 point on a share nine times in ten, but another choice of orbitals often changes a share by 10 to 60% of itself, and typically moves a centre by 0.1 eV, or by 0.3 for an early metal's d and 0.7 for a metal's p."}, "notes": ["Our DFT code projects the states on free atoms' orbitals, made orthogonal by Löwdin's method, and our own script averages over energy, so counts and shares are approximate.", "A shell's centre is the mean energy of the middle 80% of its filled states, over all its element's atoms, and its marks are the means around their 10% and 90% points. Its count includes its share of the bonds, so a formally empty shell has one too.", "Energies are from the Fermi level, and states are counted down to −17 eV. A shell may have gaps between its marks, so its centre is a mean and needn't be a level. Weight in a distant band can pull a mark far out, and the centre too.", "Densities of states are of both spins, and are converged to about 5%, except beside narrow peaks and in dips. Those at the Fermi level are averaged over about 0.1 eV, so beside a steep edge they take in its tail.", "The rest of the states lies in shells that aren't named, such as most elements' outer s, or in no orbital, as between the atoms. Most metals' empty p shells aren't projected on, so their neighbours' counts and shares take in part of that weight.", "The remaining notes are on the crystal's structure and ground state.", "r²SCAN puts the magnetic metals Cr, Fe and Co too low in energy beside many of their compounds, so one that has been made can seem unstable, most of all where that element is among its competing phases.", "r²SCAN can give a metal moments that are too large, or that the real one lacks, and can choose the wrong order.", "r²SCAN's large moments on V made several metals' volumes over 5% too large in our tests."], "structure": {"cell": {"a": 12.679, "b": 4.212, "c": 5.293, "beta": 93.4}, "sites": [["V", "4i", 0.0972, 0, 0.4719], ["V", "4i", 0.106, 0, 0.974], ["Cr", "4i", 0.2966, 0, 0.8339], ["Ga", "4i", 0.2982, 0, 0.3179], ["Ga", "4i", 0.4967, 0, 0.7531]], "relaxed_in": "r²SCAN", "starting_structure": "a calculated one from the Alexandria database"}, "values": {"filled_shells": {"V 3d": {"electrons_per_atom": 3.9, "centre_eV": -1.53, "lower_mark_eV": -3.7, "upper_mark_eV": -0.5}, "Cr 3d": {"electrons_per_atom": 5.1, "centre_eV": -1.89, "lower_mark_eV": -4.0, "upper_mark_eV": -0.7}, "Ga 4s": {"electrons_per_atom": 1.1, "centre_eV": -7.12, "lower_mark_eV": -9.7, "upper_mark_eV": -3.0}, "Ga 4p": {"electrons_per_atom": 2.5, "centre_eV": -3.41, "lower_mark_eV": -7.5, "upper_mark_eV": -1.1}}, "states_at_the_fermi_level_per_eV_per_atom": 0.42, "mean_states_per_eV_per_atom_in_ranges_from_the_fermi_level": {"−1.5 to 0 eV": 1.03, "−0.3 to 0 eV": 0.42, "0 to 0.3 eV": 0.49, "0 to 1.5 eV": 0.55}, "shares_at_the_fermi_level_percent": {"V 3d": 54, "Cr 3d": 25, "Ga 4p": 12, "Ga 4s": 2, "the rest": 7}, "states_at_the_fermi_level_per_eV_per_atom_of_its_element": {"V 3d": 0.56, "Cr 3d": 0.52, "Ga 4s": 0.019, "Ga 4p": 0.13}}, "ground_state": {"method": "r²SCAN", "program": "our DFT code", "energy_above_hull_meV_per_atom": 56, "magnetic_order": "antiferromagnetic"}, "notes_on_the_results": {"notes": ["Within 1.5 eV of the Fermi level the density of states, per eV and atom and averaged over about 0.1 eV, is highest (1.65) at −1.35 eV. It stays above half of that from −1.83 to −0.53 eV, which reaches beyond those 1.5 eV. Within 1.5 eV of the Fermi level it is lowest (0.29) at +0.90 eV."]}, "run_times": {"this_property": ["Our DFT code, r²SCAN single point with density of states (20 atoms, 189 k-points, 1,248-point k-mesh for the density of states, spin-polarised): 3.6 min on 16 vCPUs (Intel Xeon)."]}}